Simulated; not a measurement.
{"formula": "Ba2NiCuP2", "space_group": "P-6m2", "property": "Bader charges", "method": {"name": "r²SCAN, with Bader's analysis of the density", "program": "our DFT code", "known_error": "In our tests on over 100 crystals, our DFT code's and VASP's mean charges of an element differed by 0.01 e in the median, and by about 0.3 e at most, in perchlorates, where our DFT code's match a calculation with all the electrons."}, "notes": ["A Bader charge is not an oxidation state: in a salt it's usually smaller, and in an alloy it also counts how the atoms share the space.", "Our own script averages the atoms' charges, and gives any maximum of the density on a bond between two like atoms of a non-metal or metalloid to those atoms.", "Electrons between the atoms, as in an electride, count as an atom's unless the density has a maximum there."], "structure": {"cell": {"a": 4.072, "c": 9.472}, "sites": [["Ba", "2g", 0, 0, 0.2443], ["Ni", "1c", "1/3", "2/3", 0], ["Cu", "1f", "2/3", "1/3", 0.5], ["P", "1d", "1/3", "2/3", 0.5], ["P", "1e", "2/3", "1/3", 0]], "relaxed_in": "r²SCAN", "starting_structure": "a calculated one from the Open Quantum Materials Database"}, "values": {"mean_charges_e": {"Ba": 1.27, "Ni": -0.16, "Cu": 0.0, "P": -1.19}, "mean_basin_volumes_Å3": {"Ba": 25.8, "Ni": 17.0, "Cu": 16.7, "P": 25.4}}, "ground_state": {"method": "r²SCAN", "program": "our DFT code", "energy_above_hull_meV_per_atom": 86, "magnetic_order": "none"}, "run_times": {"this_property": ["Our DFT code, r²SCAN single point with Bader charges (6 atoms, 864 k-points): 42 s on 4 vCPUs (Intel Xeon)."]}}